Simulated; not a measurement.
{"formula": "In2(HPO3)3", "space_group": "P6_3/m", "property": "band gap", "method": {"name": "HSE06, without phonons or spin–orbit coupling, but for the values that name the coupling", "program": "dft"}, "notes": ["HSE06's band edges were sought on its k-mesh, at points where the ground state's bands lie at or near their edges, and where its own levels pointed to a narrower gap. So a place that symmetry doesn't fix is usually taken from those bands, and is only rough.", "Coordinates of k are in the reciprocal axes of the conventional cell."], "values": {"band_gap_eV": 6.61, "gap_type": "indirect", "valence_top_at": "near k = (0.33, 0, 0.33)", "conduction_bottom_at": "Γ", "least_direct_gap_eV": 6.7, "least_direct_gap_at": "Γ", "band_gap_with_spin_orbit_eV": 6.61}, "structure": {"cell": {"a": 8.318, "c": 7.731}, "sites": [["In", "4f", "1/3", "2/3", 0.0432], ["H", "6h", 0.0293, 0.1863, 0.25], ["P", "6h", 0.3483, 0.0404, 0.25], ["O", "6h", 0.1301, 0.5073, 0.25], ["O", "12i", 0.1508, 0.7292, 0.5844]], "relaxed_in": "r²SCAN", "starting_structure": "a measured one from the Crystallography Open Database"}, "ground_state": {"method": "r²SCAN", "program": "dft", "energy_above_hull_meV_per_atom": 0, "band_gap_eV": 5.45, "magnetic_order": "none"}, "notes_on_the_results": {"notes": ["Spin–orbit coupling doesn't change the gap in r²SCAN on this structure, and so is taken not to change HSE06's."], "on_the_method": {"known_error": "In our tests on 19 crystals other than halides to which it gave over 6 eV, HSE06 missed the measured gap, mostly an edge of absorption, by 0.65 eV on average, and was usually too narrow."}}, "run_times": {"this_property": ["HSE06 single point with band energies (34 atoms, 3×3×3 k-mesh, bands at 5 k-points): 30 s on 16 vCPUs (AMD EPYC).", "r²SCAN+SOC single point with band energies (34 atoms, 3×3×3 k-mesh, with a search for the band edges over many further k-points): 25 s on 16 vCPUs (AMD EPYC).", "Together these used 15 vCPU-minutes.", "Of these, the runs added for a study of the band edges with spin–orbit coupling (methods run: r²SCAN+SOC) used 6.7 vCPU-minutes.", "A calculation may also rest on runs that weren't added for it."]}}